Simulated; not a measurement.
{"formula": "Sc2MnCuC", "space_group": "P4/mmm", "property": "magnetocrystalline anisotropy and orbital moments", "method": {"name": "r²SCAN with spin–orbit coupling, in the projected form, by second variation, summed by tetrahedra", "program": "dft", "known_error": "On 20 ferromagnetic metals in our tests, given their measured structures and orders, it had the measured easy direction for 16 and the anisotropy constant within a factor of two for 10, but another order can reverse its sign. r²SCAN has no unique form for spins that can tilt. On 60 random magnets with small cells, in the DFT code but with smearing, older PAW data and coarser k-meshes, the spin–orbit part in its multicollinear form, which we trust less, differed from the projected form's by a median of 21%, and had the other sign for 6. In the projected form, second variation came within 10% of self-consistent runs for 56 of the 58 of those that had both."}, "notes": ["In the calculated order, spins are opposed in all of the Mn–Mn pairs at 3.84 Å and in none at 4.50 Å. The real crystal's pattern can be another.", "The anisotropy is for 0 K, and includes the dipolar energy. We haven't tested the orbital moments against measurements.", "The remaining notes are on the crystal's structure and ground state.", "r²SCAN can give a metal moments that are too large, or that the real one lacks, and can choose the wrong order."], "structure": {"cell": {"a": 4.495, "c": 3.843}, "sites": [["Sc", "2e", 0, 0.5, 0.5], ["Mn", "1a", 0, 0, 0], ["Cu", "1c", 0.5, 0.5, 0], ["C", "1b", 0, 0, 0.5]], "relaxed_in": "r²SCAN", "starting_structure": "a calculated one from the Alexandria database"}, "values": {"anisotropy_constant_MJ_per_m3": -0.35, "anisotropy_energy_meV_per_magnetic_atom": -0.17, "easy_plane_at_right_angles_to": "c", "direction_is_clear_of_the_k_point_error": true, "orbital_moments_μB": {"spins along c": {"Mn": 0.009, "Cu": -0.009}, "spins along a": {"Mn": 0.002, "Cu": -0.005}}}, "ground_state": {"method": "r²SCAN", "program": "dft", "energy_above_hull_meV_per_atom": 36, "magnetic_order": "antiferromagnetic"}, "notes_on_the_results": {"notes": ["Spin–orbit coupling is added to the collinear state by second variation. In r²SCAN the spin moments within atomic spheres are Mn ±2.83 μB.", "The spins lie in the plane at right angles to c. Along c they cost 0.171 meV per magnetic atom more, so K = −0.353 MJ/m³, to within about 0.003 from the k-points and how they are summed.", "In meV per magnetic atom, the energy along a less that along c is made of −0.134 from spin–orbit coupling in second variation with smearing, −0.003 from removing the smearing and −0.034 from the dipolar fields between the atoms (without a sample's shape). Half the change in each element's spin–orbit energy is Sc +0.018, Mn −0.146, Cu −0.006, C +0.001. That splits what two elements cause together equally between them, and would add up to the first part if second order were exact.", "Orbital moments are means over a site's atoms, projected on orthogonalised (Löwdin) atomic orbitals, in second variation, and positive where parallel to the atom's spin.", "The dipolar part is summed over the spin density of the run without spin–orbit coupling. It leaves out each atom's field on itself, taking an atom to be all the points that lie nearest to it. With touching spheres as the atoms, it would be −0.062 meV per magnetic atom, in place of −0.034.", "In its projected form, r²SCAN sees the spin density only along the direction that is being tested, so a tilt of the spins away from that direction has no exchange field.", "The finest k-mesh has 3,240 points. The directions' energies are summed on it by tetrahedra, which have no smearing but converge more slowly with the k-mesh. The density, the spin and orbital moments and the elements' shares have a Gaussian smearing of 0.1 eV. The PAW data and the cutoff, of 528 eV, are the defaults of the DFT code."]}, "run_times": {"this_property": ["r²SCAN single point (10 atoms, 405 k-points, spin-polarised): 40 s on 4 vCPUs (Intel Xeon).", "NumPy and SciPy, dipolar sum over the spin density: 9 s on 4 vCPUs (Intel Xeon).", "r²SCAN single point with force-theorem magnetic anisotropy, continued from the converged state (10 atoms, 405 k-points, 3,240-point k-mesh for the non-self-consistent bands, spin-polarised): 6.4 min on 4 vCPUs (Intel Xeon).", "Together these used 29 vCPU-minutes."]}}